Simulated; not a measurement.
{"formula": "Li5NiF8", "space_group": "Cmmm", "property": "effective masses", "method": {"name": "r²SCAN+U without spin–orbit coupling or phonons, as the bare bands' conductivity masses, averaged over each edge's carriers at 300 K", "program": "The DFT code and BoltzTraP2 26.3.1"}, "notes": ["A carrier's mass is the harmonic mean over directions.", "The distance to the next band is the least at one k-point, among the states within 0.1 eV of the edge.", "A density-of-states mass is that of one band with both spins which would hold as many carriers.", "The moments are held in their order, which a real crystal may have lost at 300 K. Another order, even of nearly the same energy, can halve or double a heavy mass.", "Values are capped at 50 mₑ. A heavier mass is only rough, and the interpolation's noise can make it far too light.", "These masses can depend strongly on the U, and with the same U two codes differed by a quarter in one of our tests. Real carriers in such a crystal may hop as small polarons, which are left out.", "Coordinates of k are in the reciprocal axes of the conventional cell.", "The remaining notes are on the crystal's structure and ground state.", "In our tests on five chlorides and bromides, the gap in r²SCAN with a U was up to 1.5 eV too narrow. We have tested no fluoride, whose gap may be several eV too narrow.", "r²SCAN+U can choose the wrong magnetic order, or give one to a crystal that really has none."], "caution": "Some of these results are doubtful; see the notes after them.", "values": {"electron_mass_mₑ": 4.7, "electron_masses_by_direction_mₑ": {"along c": 2.8, "along a": 3.6, "along b": "over 50"}, "electron_density_of_states_mass_mₑ": 5.8, "effective_density_of_conduction_states_at_300_K_per_cm3": 3.5e+20, "conduction_bottom_at": "zone-boundary point k = (0.5, 0.5, 0.5)", "distance_to_the_next_conduction_band_of_its_spin_eV": "over 5", "distance_to_the_conduction_bottom_of_the_other_spin_eV": 1.49, "hole_mass_mₑ": 25, "hole_masses_by_direction_mₑ": {"along c": 24, "along a": 24, "along b": 28}, "hole_density_of_states_mass_mₑ": 15, "effective_density_of_valence_states_at_300_K_per_cm3": 1.5e+21, "valence_top_at": "near k = (0.35, 0, 0.5)", "distance_to_the_next_valence_band_of_its_spin_eV": 0.91, "distance_to_the_valence_top_of_the_other_spin_eV": 0.83}, "structure": {"cell": {"a": 5.575, "b": 8.479, "c": 5.667}, "sites": [["Li", "2a", 0, 0, 0], ["Li", "8m", 0.25, 0.25, 0.2384], ["Ni", "2d", 0, 0, 0.5], ["F", "4i", 0, 0.2302, 0], ["F", "4j", 0, 0.2337, 0.5], ["F", "8o", 0.2252, 0, 0.2694]], "relaxed_in": "r²SCAN+U (U = 2.4 eV on Ni)", "starting_structure": "a calculated one, made by putting other elements into a structure from the Materials Project or the Crystallography Open Database and relaxing it with the learned potential PET-OMat"}, "ground_state": {"method": "r²SCAN+U", "program": "dft", "energy_above_hull_meV_per_atom": 26, "magnetic_order": "ferromagnetic", "kind_of_order_is_decided_in_this_method": false}, "notes_on_the_results": {"notes": ["Electrons, whose edge lies at the zone-boundary point k = (0.5, 0.5, 0.5): 2.75 mₑ along c, 3.63 along a and 730 along b, with a harmonic mean of 4.68. Their density-of-states mass, that of one band with both spins which would hold as many carriers as all their valleys do, is 5.77 mₑ. At the edge's own wavevector, the next band of its spin lies 9.58 eV higher. Among the states within 0.1 eV of the edge, that vertical distance falls to about 8.03 eV. The other spin's edge lies about 1.49 eV higher.", "The gap of these bands, 1.40 eV, is well under HSE06's, 3.30, but HSE06 can overstate the gaps of such compounds, so either may be the nearer.", "The remaining notes are on the crystal's structure and ground state.", "The magnetic order is undecided, since the lowest states are too close to rank with confidence.", "The gap depends on the order: in r²SCAN+U and on the same k-points, another state, with opposed spins and no net moment, has a gap that is 0.18 eV wider."], "on_the_method": {"known_error": "We have no test on magnets or on bands as narrow as its electrons' and holes', whose masses depend strongly on the functional and the U, and whose real carriers often hop as small polarons."}}, "run_times": {"this_property": ["r²SCAN+U single point with band energies, 5 runs (14 atoms, 300 k-points, spin-polarised): from 4 s (bands at 1 k-point) to 27 s (bands at 320 k-points) on 16 vCPUs, summing to 58 s.", "BoltzTraP2, band interpolation and Boltzmann transport (14 atoms, 2 bands, 272 irreducible k-points): 3 s on 4 vCPUs (Intel Xeon).", "Together these used 16 vCPU-minutes."]}}